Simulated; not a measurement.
{"formula": "Hf2Al6Ge", "space_group": "C2/m", "property": "orbital make-up of the electronic states", "method": {"name": "r²SCAN, with Löwdin's projections of the states", "program": "our DFT code", "known_error": "In our tests on 61 crystals, our DFT code and VASP agreed within 0.05 eV on a centre and 1 point on a share nine times in ten, but another choice of orbitals often changes a share by 10 to 60% of itself, and typically moves a centre by 0.1 eV, or by 0.3 for an early metal's d and 0.7 for a metal's p."}, "notes": ["Our DFT code projects the states on free atoms' orbitals, made orthogonal by Löwdin's method, and our own script averages over energy, so counts and shares are approximate.", "A shell's centre is the mean energy of the middle 80% of its filled states, over all its element's atoms, and its marks are the means around their 10% and 90% points. Its count includes its share of the bonds, so a formally empty shell has one too.", "Energies are from the Fermi level, and states are counted down to −17 eV. A shell may have gaps between its marks, so its centre is a mean and needn't be a level. Weight in a distant band can pull a mark far out, and the centre too.", "Densities of states are of both spins, and are converged to about 5%, except beside narrow peaks and in dips. Those at the Fermi level are averaged over about 0.1 eV, so beside a steep edge they take in its tail.", "The rest of the states lies in shells that aren't named, such as most elements' outer s, or in no orbital, as between the atoms. Most metals' empty p shells aren't projected on, so their neighbours' counts and shares take in part of that weight.", "These states are calculated without spin–orbit coupling, which would split Hf 5d."], "structure": {"cell": {"a": 13.181, "b": 3.936, "c": 6.409, "beta": 111.39}, "sites": [["Hf", "4i", 0.4476, 0, 0.699], ["Al", "4i", 0.1065, 0, 0.6575], ["Al", "4i", 0.2256, 0, 0.3501], ["Al", "4i", 0.3228, 0, 0.9964], ["Ge", "2a", 0, 0, 0]], "relaxed_in": "r²SCAN", "starting_structure": "a calculated one from the Alexandria database"}, "values": {"filled_shells": {"Hf 5d": {"electrons_per_atom": 3.4, "centre_eV": -2.47, "lower_mark_eV": -6.3, "upper_mark_eV": -0.5}, "Al 3p": {"electrons_per_atom": 2.1, "centre_eV": -3.87, "lower_mark_eV": -8.5, "upper_mark_eV": -0.8}, "Ge 4s": {"electrons_per_atom": 1.3, "centre_eV": -8.91, "lower_mark_eV": -11.1, "upper_mark_eV": -3.5}, "Ge 4p": {"electrons_per_atom": 2.6, "centre_eV": -3.91, "lower_mark_eV": -7.1, "upper_mark_eV": -1.5}}, "states_at_the_fermi_level_per_eV_per_atom": 0.43, "mean_states_per_eV_per_atom_in_ranges_from_the_fermi_level": {"−1.5 to 0 eV": 0.46, "−0.3 to 0 eV": 0.37, "0 to 0.3 eV": 0.35, "0 to 1.5 eV": 0.41}, "shares_at_the_fermi_level_percent": {"Al 3p": 38, "Hf 5d": 38, "Ge 4p": 4, "the rest": 20}, "states_at_the_fermi_level_per_eV_per_atom_of_its_element": {"Hf 5d": 0.73, "Al 3p": 0.25, "Ge 4s": 0.014, "Ge 4p": 0.15}}, "ground_state": {"method": "r²SCAN", "program": "our DFT code", "energy_above_hull_meV_per_atom": 114, "magnetic_order": "none"}, "notes_on_the_results": {"notes": ["Within 1.5 eV of the Fermi level the density of states, per eV and atom and averaged over about 0.1 eV, is highest (0.59) at −0.85 eV. Within 1.5 eV of the Fermi level it is lowest (0.27) at +0.30 eV."]}, "run_times": {"this_property": ["Our DFT code, r²SCAN single point with density of states (9 atoms, 600 k-points, 3,564-point k-mesh for the density of states): 27 s on 16 vCPUs (AMD EPYC)."]}}